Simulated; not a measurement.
{"material": "amorphous Sr₀.₆La₀.₄O₁.₂ on InGaAs₂", "family": "amorphous insulators on silicon, germanium and other cubic channels", "design": {"channel": "InGaAs2", "host": "Sr", "guest": "La", "share": 0.4, "nitrogen": 0}, "what": "one cell of amorphous Sr₀.₆La₀.₄O₁.₂", "formula": "La18Sr27O54", "method": "Quenched from the melt with the learned potential PET-MAD, which also gave the vibrations, and relaxed with its cell in r²SCAN (our DFT code). The gap with vibrations is from one snapshot, so its difference from the gap at rest is noisy. A gap is at Γ. It passes over one filled level for every 20 anions, and up to as many empty ones that are spread over fewer than ten atoms. The optical permittivity is from r²SCAN in VASP.", "check_against_measurements": {"summary": "This method failed its check, against internal photoemission from one group on 12 channels and photoemission from seven groups on silicon. Between channels, a change in the insulator's conduction edge over the channel's valence edge was 0.68 eV off (root mean square), where 0.5 was allowed and predicting no change gives 0.70. A change of insulator was 0.69 eV off for electrons, against 0.64, and 0.87 for holes, against 0.92. Without silica, both were about twice as far off as predicting no change. Against internal photoemission, the conduction edges of insulators other than silica lay 0.5 eV too low on silicon, on average, and 0.5 eV too high on germanium. Barriers for holes were 0.7 eV too high on average, and Al₂O₃'s and HfO₂'s on silicon 0.9 to 2.3 eV too high. Nine of the alloy channels weren't compared, SiGe among them. The channel's gap, which the barrier for electrons subtracts, is unchecked, as are the density, the permittivity and the bonds.", "properties": {}}, "caveats": ["By our own rule, a cell is partly crystallised if its cations' strongest Bragg peak is over half a perfect crystal's. Glassy ones have 0.15 to 0.4 of it, and some lie between.", "The hybrid's gaps of these glasses can miss those of real films by about 2 eV either way. Silica's is 9.9 eV against a measured 8.9 (Afanas'ev and Stesmans, 2000)."], "quench_ps": 13.8, "partly_crystallised": false, "density_g_cm3": 4.724, "optical_permittivity_zz": 3.479, "gap_ev": {"r2scan": 2.767, "hse06": 3.684, "dielectric_dependent_pbe0": 4.712, "dielectric_dependent_pbe0_with_vibrations": 4.507}, "cations": {"La": {"anions_around": 5.667, "median_bond_angstrom": 2.419}, "Sr": {"anions_around": 5.111, "median_bond_angstrom": 2.516}}, "largest_force_left_ev_angstrom": 0.015, "structure_from_learned_potential": {"lattice_angstrom": [[12.632, 0.0, 0.0], [0.0, 12.632, 0.0], [0.0, 0.0, 12.632]], "sites_fractional": [["La", 0.8526, 0.6411, 0.7096], ["La", 0.3238, 0.64, 0.543], ["La", 0.5019, 0.0883, 0.8446], ["Sr", 0.4812, 0.3244, 0.9579], ["Sr", 0.4175, 0.1055, 0.1186], ["O", 0.4138, 0.9213, 0.2123], ["O", 0.491, 0.6115, 0.4418], ["La", 0.5014, 0.8439, 0.0544], ["O", 0.5824, 0.7283, 0.1807], ["O", 0.6652, 0.6425, 0.7991], ["O", 0.3917, 0.2668, 0.5701], ["O", 0.1826, 0.4949, 0.149], ["O", 0.4439, 0.7342, 0.6776], ["La", 0.7118, 0.8309, 0.8332], ["O", 0.946, 0.1352, 0.3934], ["O", 0.1736, 0.9877, 0.5161], ["O", 0.3019, 0.5087, 0.8561], ["O", 0.1527, 0.6906, 0.9257], ["Sr", 0.0235, 0.0968, 0.0471], ["O", 0.89, 0.2054, 0.6518], ["Sr", 0.1817, 0.665, 0.2803], ["O", 0.2599, 0.3077, 0.3145], ["La", 0.2693, 0.5896, 0.0228], ["O", 0.7631, 0.9334, 0.2753], ["Sr", 0.9614, 0.9545, 0.3042], ["O", 0.6085, 0.2701, 0.7665], ["Sr", 0.5702, 0.3398, 0.5646], ["Sr", 0.597, 0.6363, 0.6019], ["O", 0.8539, 0.1217, 0.9679], ["O", 0.6782, 0.8744, 0.0151], ["Sr", 0.7233, 0.0674, 0.0891], ["O", 0.3667, 0.6272, 0.1896], ["O", 0.4103, 0.7165, 0.9588], ["Sr", 0.6101, 0.3032, 0.2148], ["O", 0.6471, 0.9941, 0.7727], ["Sr", 0.7916, 0.1081, 0.5077], ["Sr", 0.0379, 0.1092, 0.5649], ["Sr", 0.2101, 0.1401, 0.8737], ["O", 0.4926, 0.477, 0.6878], ["O", 0.6634, 0.969, 0.4892], ["Sr", 0.8774, 0.3032, 0.0272], ["O", 0.7524, 0.2972, 0.4615], ["O", 0.7796, 0.2316, 0.1789], ["Sr", 0.0231, 0.8282, 0.9467], ["La", 0.1731, 0.3085, 0.1326], ["La", 0.8668, 0.3756, 0.58], ["Sr", 0.3075, 0.0963, 0.6075], ["O", 0.281, 0.769, 0.4135], ["La", 0.8958, 0.2794, 0.3092], ["O", 0.237, 0.5413, 0.4046], ["O", 0.7753, 0.6779, 0.3683], ["La", 0.3346, 0.3609, 0.7147], ["O", 0.5634, 0.4898, 0.9348], ["O", 0.4304, 0.0164, 0.4559], ["O", 0.9805, 0.4995, 0.7149], ["O", 0.038, 0.7716, 0.3629], ["O", 0.8826, 0.7737, 0.8323], ["Sr", 0.4088, 0.2114, 0.391], ["Sr", 0.7691, 0.1608, 0.8016], ["Sr", 0.6574, 0.5225, 0.3756], ["O", 0.537, 0.1351, 0.2665], ["O", 0.4446, 0.4002, 0.1291], ["O", 0.2306, 0.4922, 0.6302], ["O", 0.1638, 0.2242, 0.682], ["O", 0.9319, 0.9454, 0.519], ["La", 0.7937, 0.8295, 0.4845], ["Sr", 0.9449, 0.6094, 0.4068], ["La", 0.3669, 0.4601, 0.2938], ["Sr", 0.1644, 0.3862, 0.4775], ["O", 0.4041, 0.9751, 0.9705], ["O", 0.8267, 0.349, 0.8485], ["O", 0.0832, 0.2684, 0.9523], ["Sr", 0.7591, 0.7673, 0.1905], ["O", 0.3935, 0.9924, 0.7309], ["O", 0.7326, 0.4956, 0.613], ["O", 0.1915, 0.731, 0.6648], ["O", 0.1528, 0.9563, 0.8996], ["O", 0.0111, 0.2587, 0.1702], ["La", 0.1423, 0.5869, 0.7615], ["La", 0.5763, 0.9826, 0.3341], ["La", 0.6786, 0.4357, 0.7989], ["Sr", 0.0138, 0.3147, 0.7861], ["O", 0.5142, 0.3732, 0.3735], ["O", 0.7126, 0.7838, 0.6365], ["O", 0.6748, 0.4875, 0.1949], ["O", 0.3703, 0.2279, 0.8434], ["O", 0.0439, 0.9226, 0.1277], ["O", 0.9741, 0.4164, 0.4374], ["La", 0.4694, 0.6113, 0.8177], ["La", 0.5473, 0.5601, 0.1022], ["O", 0.2289, 0.1275, 0.0868], ["La", 0.0837, 0.8254, 0.5348], ["Sr", 0.5339, 0.9144, 0.6215], ["Sr", 0.4487, 0.7403, 0.3124], ["Sr", 0.2825, 0.9477, 0.3688], ["Sr", 0.2962, 0.848, 0.8084], ["Sr", 0.2303, 0.9387, 0.0709], ["O", 0.9328, 0.7066, 0.5656], ["O", 0.5648, 0.1611, 0.0139]]}, "structure_after_r2scan": {"lattice_angstrom": [[12.809, 0.37, -0.5], [0.37, 12.513, -0.385], [-0.5, -0.385, 12.607]], "sites_fractional": [["La", 0.8366, 0.6506, 0.6927], ["La", 0.3288, 0.6194, 0.558], ["La", 0.4979, 0.0739, 0.8646], ["Sr", 0.4964, 0.3394, 0.9492], ["Sr", 0.4204, 0.1183, 0.128], ["O", 0.406, 0.9343, 0.2066], ["O", 0.4779, 0.6125, 0.4435], ["La", 0.4991, 0.845, 0.061], ["O", 0.581, 0.7568, 0.2139], ["O", 0.6643, 0.6521, 0.7979], ["O", 0.3674, 0.2756, 0.5651], ["O", 0.1965, 0.4888, 0.1388], ["O", 0.4441, 0.7385, 0.6925], ["La", 0.7083, 0.8441, 0.8346], ["O", 0.9302, 0.12, 0.3671], ["O", 0.1707, 0.0024, 0.4971], ["O", 0.3523, 0.4812, 0.883], ["O", 0.1432, 0.6713, 0.9078], ["Sr", 0.033, 0.0822, 0.0347], ["O", 0.8587, 0.2002, 0.6167], ["Sr", 0.1653, 0.6555, 0.2711], ["O", 0.2879, 0.2919, 0.2957], ["La", 0.2723, 0.5829, 0.014], ["O", 0.7721, 0.8913, 0.3137], ["Sr", 0.9569, 0.9305, 0.2951], ["O", 0.6108, 0.307, 0.7735], ["Sr", 0.5419, 0.3597, 0.5909], ["Sr", 0.5899, 0.6551, 0.6069], ["O", 0.8521, 0.1091, 0.9555], ["O", 0.6383, 0.9106, 0.9928], ["Sr", 0.722, 0.079, 0.076], ["O", 0.3667, 0.6288, 0.1877], ["O", 0.3993, 0.7194, 0.9589], ["Sr", 0.6223, 0.3032, 0.2289], ["O", 0.6414, 0.0102, 0.7699], ["Sr", 0.7644, 0.1257, 0.4456], ["Sr", 0.0214, 0.1113, 0.5471], ["Sr", 0.2196, 0.1284, 0.8746], ["O", 0.4437, 0.5024, 0.6685], ["O", 0.6657, 0.9792, 0.4932], ["Sr", 0.8852, 0.2904, 0.0186], ["O", 0.7591, 0.3218, 0.4141], ["O", 0.7846, 0.2461, 0.1617], ["Sr", 0.0265, 0.8228, 0.9421], ["La", 0.1748, 0.3013, 0.1237], ["La", 0.8568, 0.3718, 0.571], ["Sr", 0.2997, 0.1023, 0.6049], ["O", 0.2514, 0.787, 0.3906], ["La", 0.9099, 0.2804, 0.2987], ["O", 0.2351, 0.5341, 0.4043], ["O", 0.7819, 0.6534, 0.4453], ["La", 0.3132, 0.3608, 0.7276], ["O", 0.5928, 0.5048, 0.9524], ["O", 0.4311, 0.0074, 0.4482], ["O", 0.954, 0.501, 0.7022], ["O", 0.011, 0.7378, 0.3544], ["O", 0.8761, 0.7669, 0.8339], ["Sr", 0.4304, 0.2019, 0.3968], ["Sr", 0.7642, 0.1614, 0.7795], ["Sr", 0.6548, 0.5027, 0.4091], ["O", 0.5772, 0.1207, 0.2779], ["O", 0.4711, 0.4086, 0.1377], ["O", 0.2064, 0.4944, 0.6362], ["O", 0.1612, 0.2276, 0.6869], ["O", 0.9518, 0.9398, 0.5098], ["La", 0.8066, 0.8456, 0.5029], ["Sr", 0.9649, 0.5899, 0.4479], ["La", 0.3703, 0.4578, 0.2907], ["Sr", 0.1845, 0.371, 0.4711], ["O", 0.3969, 0.978, 0.9714], ["O", 0.8442, 0.3392, 0.8404], ["O", 0.0841, 0.2587, 0.9477], ["Sr", 0.76, 0.7017, 0.2587], ["O", 0.3888, 0.9944, 0.7285], ["O", 0.7052, 0.4819, 0.6179], ["O", 0.2071, 0.7396, 0.6518], ["O", 0.146, 0.9535, 0.8994], ["O", 0.0199, 0.2533, 0.1635], ["La", 0.1046, 0.6202, 0.726], ["La", 0.5815, 0.9536, 0.3273], ["La", 0.7054, 0.4524, 0.8147], ["Sr", 0.0209, 0.3264, 0.7858], ["O", 0.5136, 0.3669, 0.3857], ["O", 0.7048, 0.8001, 0.642], ["O", 0.6832, 0.5217, 0.2276], ["O", 0.3731, 0.2252, 0.8445], ["O", 0.0619, 0.9135, 0.1284], ["O", 0.9901, 0.3903, 0.4495], ["La", 0.4776, 0.6099, 0.826], ["La", 0.5467, 0.5681, 0.1206], ["O", 0.2335, 0.1214, 0.0816], ["La", 0.1082, 0.8287, 0.5127], ["Sr", 0.5362, 0.9341, 0.6132], ["Sr", 0.4259, 0.7474, 0.3232], ["Sr", 0.2713, 0.9675, 0.3492], ["Sr", 0.308, 0.8487, 0.7967], ["Sr", 0.2426, 0.9289, 0.067], ["O", 0.9771, 0.7091, 0.6028], ["O", 0.5582, 0.1719, 0.0271]]}, "run_times": ["r²SCAN and HSE06 on the channel's crystal in our DFT code (8 atoms): 279 s on 16 vCPUs (AMD EPYC).", "melt, quench and vibrations of the glass with PET-MAD, 6 runs (99 atoms): 1,492 to 2,119 s each on 4 vCPUs (AMD EPYC).", "r²SCAN relaxation of the glass in our DFT code, 6 runs (99 atoms): 334 to 785 s each on 16 vCPUs (AMD EPYC, Intel Xeon).", "levels of the glass in our DFT code, once with HSE06 and twice with dielectric-dependent PBE0, 6 runs (99 atoms): 349 to 978 s each on 16 vCPUs (AMD EPYC, Intel Xeon).", "melt and quench of the insulator on the channel with PET-MAD, 10 runs (232 atoms): 476 to 1,099 s each on 16 vCPUs (AMD EPYC, Intel Xeon).", "r²SCAN relaxation of the stack in our DFT code, 10 runs (232 atoms): 401 to 931 s each on 16 vCPUs (AMD EPYC, Intel Xeon)."]}